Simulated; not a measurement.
{"formula": "Y5Sb4S", "space_group": "I4/m", "property": "Mössbauer parameters", "of": {"nucleus": "121Sb"}, "method": {"name": "r²SCAN+rVV10", "program": "dft", "known_error": "In our tests its isomer shifts missed 16 measured ones by 0.5 mm/s on average, and its quadrupole couplings missed 83 measured ones of various elements, three of them Sb's, by 10% in the median."}, "notes": ["The parameters are for atoms at rest. Velocities are for the γ ray of 37.13 keV. The coupling is eQVzz, for the ground level's tabulated quadrupole moment Q of −543 mb (Stone, IAEA, INDC(NDS)-0833, 2021).", "The isomer shift is against InSb, from the density at the nucleus by a straight line that is fitted to the measured shifts of 16 sites. In our tests that line put InSb itself at +0.47 mm/s, and not at zero. How well it ranks similar crystals hasn't been tested.", "Spin–orbit coupling is left out, which can move the gradients at and beside Sb. In our tests it moved some heavy elements' by next to nothing, and Bi's in Bi₂Se₃ by over half."], "caution": "Some of these results are doubtful; see the notes after them.", "structure": {"cell": {"a": 9.569, "c": 6.084}, "sites": [["Y", "2a", 0, 0, 0], ["Y", "8h", 0.2115, 0.4015, 0], ["Sb", "8h", 0.0954, 0.6989, 0], ["S", "2b", 0, 0, 0.5]], "relaxed_in": "r²SCAN+rVV10", "starting_structure": "a calculated one from the Alexandria database"}, "values": {"sites": {"Sb": {"isomer_shift_mm_per_s": 1.56, "quadrupole_coupling_mm_per_s": 0.31, "Vzz_1e21_V_per_m2": -0.71, "asymmetry": 0.09, "Vzz_axis": "at right angles to c"}}}, "ground_state": {"method": "r²SCAN+rVV10", "program": "dft", "energy_above_hull_meV_per_atom": 23, "magnetic_order": "none"}, "notes_on_the_results": {"notes": ["At Sb, a coarser mesh of k-points changes the quadrupole coupling by 0.05 mm/s.", "By Löwdin's projections, Sb's valence shell holds 1.51 s and 4.01 p electrons, of which the p orbital along the axis of Vzz holds 1.34 electrons, and the two across it 1.33 each on average. These counts move charge from anions to cations, so they compare only between sites with like neighbours, and to about 0.03 electron. In our tests an imbalance of under 0.2 electron followed the gradient poorly. In a few test crystals an s electron was worth about −19 mm/s of shift, and a p electron +1."]}, "run_times": {"this_property": ["r²SCAN+rVV10 single point with electric field gradients, 2 runs (10 atoms): 16 s (768 k-points) and 21 s (1,440 k-points) on 16 vCPUs (AMD EPYC).", "r²SCAN+rVV10 single point (10 atoms, 320 k-points): 10 s on 16 vCPUs (AMD EPYC).", "Together these used 13 vCPU-minutes."]}}